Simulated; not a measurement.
{"formula": "Sr3YB24", "space_group": "Pmmm", "property": "electric field gradients and quadrupole couplings", "method": {"name": "r²SCAN", "program": "dft", "known_error": "In our tests on 74 crystals, 83 quadrupole couplings of various elements lay typically 10% from the measured ones, and within 25% four times in five, though small ones can be far off."}, "notes": ["The gradients are for atoms at rest. Vzz is the tensor's principal value of largest size. A coupling is the size of eQVzz/h, for the isotope's tabulated quadrupole moment Q (Stone, IAEA, INDC(NDS)-0833, 2021). A site's number counts its element's sites in the structure's order."], "caution": "Some of these results are doubtful; see the notes after them.", "values": {"sites": {"Sr1": {"Vzz_1e21_V_per_m2": 1.08, "asymmetry": 0.78, "isotope": "87Sr", "quadrupole_coupling_size_MHz": 7.96, "highest_NQR_line_MHz": 1.26}, "Sr2": {"Vzz_1e21_V_per_m2": -0.13, "asymmetry": 0.64, "isotope": "87Sr", "quadrupole_coupling_size_MHz": 0.986, "highest_NQR_line_MHz": 0.159}, "Y": {"Vzz_1e21_V_per_m2": 1.26, "asymmetry": 0.95}, "B1": {"Vzz_1e21_V_per_m2": -1.14, "asymmetry": 0.0, "Vzz_axis": "along a (towards a neighbouring B)", "isotope": "11B", "quadrupole_coupling_size_MHz": 1.11, "highest_NQR_line_MHz": 0.557}, "B2": {"Vzz_1e21_V_per_m2": -1.13, "asymmetry": 0.25, "Vzz_axis": "along a (towards a neighbouring B)", "isotope": "11B", "quadrupole_coupling_size_MHz": 1.11, "highest_NQR_line_MHz": 0.561}, "B3": {"Vzz_1e21_V_per_m2": -1.12, "asymmetry": 0.09, "Vzz_axis": "towards a neighbouring B", "isotope": "11B", "quadrupole_coupling_size_MHz": 1.1, "highest_NQR_line_MHz": 0.551}, "B4": {"Vzz_1e21_V_per_m2": -1.16, "asymmetry": 0.08, "Vzz_axis": "towards a neighbouring B", "isotope": "11B", "quadrupole_coupling_size_MHz": 1.14, "highest_NQR_line_MHz": 0.571}, "B5": {"Vzz_1e21_V_per_m2": -1.05, "asymmetry": 0.05, "Vzz_axis": "towards a neighbouring B", "isotope": "11B", "quadrupole_coupling_size_MHz": 1.03, "highest_NQR_line_MHz": 0.514}, "B6": {"Vzz_1e21_V_per_m2": -1.2, "asymmetry": 0.04, "Vzz_axis": "towards a neighbouring B", "isotope": "11B", "quadrupole_coupling_size_MHz": 1.18, "highest_NQR_line_MHz": 0.591}, "B7": {"Vzz_1e21_V_per_m2": -1.13, "asymmetry": 0.14, "Vzz_axis": "along a (towards a neighbouring B)", "isotope": "11B", "quadrupole_coupling_size_MHz": 1.11, "highest_NQR_line_MHz": 0.558}}}, "structure": {"cell": {"a": 4.158, "b": 5.887, "c": 11.756}, "sites": [["Sr", "1a", 0, 0, 0], ["Sr", "2r", 0, 0.5, 0.2498], ["Y", "1c", 0, 0, 0.5], ["B", "2k", 0.2027, 0.5, 0], ["B", "2l", 0.2011, 0.5, 0.5], ["B", "4v", 0.5, 0.1489, 0.1775], ["B", "4v", 0.5, 0.1491, 0.3266], ["B", "4v", 0.5, 0.3511, 0.0748], ["B", "4v", 0.5, 0.3512, 0.4257], ["B", "4w", 0.2019, 0, 0.253]], "relaxed_in": "r²SCAN", "starting_structure": "a guess, made by putting other elements into another crystal's structure, and relaxing or resizing it with learned potentials"}, "ground_state": {"method": "r²SCAN", "program": "dft", "energy_above_hull_meV_per_atom": 0, "magnetic_order": "none"}, "notes_on_the_results": {"notes": ["By Löwdin's projections, B1's p orbital along the axis of Vzz holds 0.92 electrons, and the two across it 0.77 each on average; B4's p orbital along the axis of Vzz holds 0.93 electrons, and the two across it 0.79 each on average; B6's p orbital along the axis of Vzz holds 0.93 electrons, and the two across it 0.78 each on average. These counts move charge from anions to cations, so they compare only between sites with like neighbours, and to about 0.03 electron. In our tests an imbalance of under 0.2 electron followed the gradient poorly.", "At Sr1, Sr2 and Y, a coarser mesh of k-points may change the gradient by up to a quarter, or by 0.04 × 10²¹ V/m² where it is small.", "Where the asymmetry is near 1, Vzz's sign and axis say little."]}, "run_times": {"this_property": ["r²SCAN single point with electric field gradients, 2 runs (28 atoms): 6 s (180 k-points) and 7 s (378 k-points) on 16 vCPUs (AMD EPYC).", "r²SCAN single point (28 atoms, 288 k-points): 14 s on 16 vCPUs (AMD EPYC).", "Together these used 7.2 vCPU-minutes."]}}